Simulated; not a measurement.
{"formula": "Cs2NaVCl6", "space_group": "Fm-3m", "property": "infrared spectrum", "method": {"name": "r²SCAN+U+rVV10 (U = 1 eV on V), from the harmonic vibrations at Γ and the Born charges, with those charges from Berry phases, and with the electronic permittivity in HSE06", "program": "dft", "known_error": "In our tests of r²SCAN on 200 measured infrared and Raman lines of 41 crystals, half of the frequencies were within 1.6% and nine in ten within 7%, soft ones worst, but no intensity was compared with a measurement; none of those tests was on a magnet."}, "notes": ["In our tests HSE06's electronic permittivity was 5% below the measured one in MnO, and 7 to 25% below PBEsol+U's in four oxides.", "By symmetry, the optical modes are A1g + Eg + 2T2g, seen in Raman spectra alone; 4T1u, seen in infrared spectra alone; and T1g + T2u, seen in neither.", "Only a few kinds of bond are examined in naming a mode's motion, so it may also stretch others.", "The magnetic order has less symmetry than the atoms, and the modes are averaged over its domains, so any splitting that it causes is left out.", "The lines are at their harmonic, transverse frequencies. Stability away from Γ wasn't calculated. Intensities are areas, averaged over directions and for a mole of the formula as it's written. A relative one has the largest as 100, and is null where symmetry forbids the line. Only the main shares of the kinetic energy are given.", "The remaining notes are on the crystal's structure and ground state.", "In our tests on five chlorides and bromides, the gap in r²SCAN with a U was up to 1.5 eV too narrow.", "r²SCAN+U+rVV10 can choose the wrong magnetic order, or give one to a crystal that really has none."], "caution": "The crystal's structure or ground state is in some doubt; see the notes after the results.", "values": {"infrared_active_lines": 4, "strongest_line_cm-1": 304, "its_intensity_km_per_mol": 1051, "total_intensity_km_per_mol": 1616, "highest_polar_longitudinal_frequency_cm-1": 343, "lines": [{"frequency_cm-1": 57, "symmetry": "T2g", "relative_intensity": null, "raman_active": true, "kinetic_energy": "Cs 98%"}, {"frequency_cm-1": 62, "symmetry": "T1g", "relative_intensity": null, "raman_active": false, "kinetic_energy": "Cl 100%", "motion": "turns VCl₆ groups"}, {"frequency_cm-1": 76, "symmetry": "T1u", "relative_intensity": 10, "raman_active": false, "kinetic_energy": "Cs 51%, Cl 32%"}, {"frequency_cm-1": 119, "symmetry": "T2u", "relative_intensity": null, "raman_active": false, "kinetic_energy": "Cl 100%", "motion": "bends VCl₆ groups"}, {"frequency_cm-1": 144, "symmetry": "T1u", "relative_intensity": 39, "raman_active": false, "kinetic_energy": "Na 51%, Cl 45%"}, {"frequency_cm-1": 161, "symmetry": "T2g", "relative_intensity": null, "raman_active": true, "kinetic_energy": "Cl 98%", "motion": "bends VCl₆ groups"}, {"frequency_cm-1": 207, "symmetry": "T1u", "relative_intensity": 4, "raman_active": false, "kinetic_energy": "Cl 44%, Na 39%, V 18%", "motion": "bends VCl₆ groups"}, {"frequency_cm-1": 208, "symmetry": "Eg", "relative_intensity": null, "raman_active": true, "kinetic_energy": "Cl 100%", "motion": "stretches V–Cl antisymmetrically"}, {"frequency_cm-1": 302, "symmetry": "A1g", "relative_intensity": null, "raman_active": true, "kinetic_energy": "Cl 100%", "motion": "stretches V–Cl symmetrically"}, {"frequency_cm-1": 304, "symmetry": "T1u", "relative_intensity": 100, "raman_active": false, "kinetic_energy": "V 58%, Cl 42%", "motion": "stretches V–Cl antisymmetrically"}]}, "structure": {"cell": {"a": 10.259}, "sites": [["Cs", "8c", 0.25, 0.25, 0.25], ["Na", "4a", 0, 0, 0], ["V", "4b", 0.5, 0.5, 0.5], ["Cl", "24e", 0.2664, 0, 0]], "relaxed_in": "r²SCAN+U+rVV10 (U = 1 eV on V)", "starting_structure": "a measured one from the Crystallography Open Database"}, "ground_state": {"method": "r²SCAN+U+rVV10", "program": "dft", "energy_above_hull_meV_per_atom": 0, "magnetic_order": "ferromagnetic", "kind_of_order_is_decided_in_this_method": false}, "notes_on_the_results": {"notes": ["The Born charges, as means over directions and each element's atoms, are 1.32 for Cs, 1.37 for Na, 2.93 for V and −1.16 for Cl. A line's dipole needn't follow from the mean Born charges, since their principal values run from −1.92 to −0.78 for Cl. A flat surface's strongest phonon polariton, at which the permittivity is −1, lies at 333 cm⁻¹.", "The remaining notes are on the crystal's structure and ground state.", "The magnetic order is undecided, since the lowest states are too close to rank with confidence. The spins lie 7.3 Å or more apart and hardly couple, so they would be paramagnetic at all but the lowest temperatures.", "The gap depends on the order: in r²SCAN+U+rVV10 and on the same k-points, another state, with opposed spins and no net moment, has a gap that is 0.11 eV wider."]}, "run_times": {"this_property": ["r²SCAN+U+rVV10 finite-difference Γ-point phonons with their ground state (10 atoms, 4×4×4 k-mesh, spin-polarised): 1.8 min on 16 vCPUs (AMD EPYC).", "r²SCAN+U+rVV10 single point with Berry-phase polarisation, 7 runs (10 atoms, 4×4×4 k-mesh, spin-polarised): 17 to 61 s each on 4 vCPUs (AMD EPYC), summing to 4.7 min.", "r²SCAN+U+rVV10 single point with Berry-phase polarisation, 2 runs (10 atoms, 4×4×4 k-mesh, spin-polarised): 11 to 13 s each on 16 vCPUs (AMD EPYC).", "HSE06 single point (10 atoms, 16 k-points, spin-polarised): 44 s on 16 vCPUs (AMD EPYC).", "HSE06 DFPT permittivity and Born charges with their ground state (10 atoms, 16 k-points, further k-points of its own for the field's response, spin-polarised): 71 s on 32 vCPUs (AMD EPYC).", "Together these used 1.7 vCPU-hours."]}}